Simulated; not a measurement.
{"formula": "GaAl3O6", "space_group": "P-1", "property": "shifts of the vibrations at Γ with pressure", "method": {"name": "harmonic modes at Γ, from force constants by perturbation theory in r²SCAN, in cells with 2% less and more volume, with the shape and atoms relaxed", "program": "The DFT code, with our own scripts for the modes and their slopes", "known_error": "In our tests on 14 insulators without moments, half of 62 measured slopes, all under 10 cm⁻¹ per GPa, were met within 0.4, and nine in ten within 1.1."}, "notes": ["A Grüneisen parameter is −d ln ν/d ln V, and a slope is that times the frequency over the bulk modulus, both at zero pressure and 0 K.", "In our tests, two codes' Grüneisen parameters differed by up to 0.15 for lines above 170 cm⁻¹, and mostly by up to 0.4 for those from 90 to 150, and none under 90 was compared. For a line near 90 cm⁻¹ that pressure softens fast, they were −5.9 and −4.4.", "Polar modes are taken at their transverse frequencies.", "The cell's angles change too, so the axes' changes needn't add up to the volume's.", "The remaining notes are on the crystal's structure and ground state.", "The gap in r²SCAN is typically 20 to 30% too narrow, by our tests."], "structure": {"cell": {"a": 5.67, "b": 5.864, "c": 6.13, "alpha": 76.17, "beta": 76.28, "gamma": 89.99}, "sites": [["Ga", "2i", 0.2041, 0.2051, 0.181], ["Al", "2i", 0.2035, 0.7043, 0.1822], ["Al", "2i", 0.3173, 0.0799, 0.6822], ["Al", "2i", 0.3179, 0.579, 0.6813], ["O", "2i", 0.1093, 0.3299, 0.6803], ["O", "2i", 0.1165, 0.8329, 0.6678], ["O", "2i", 0.2577, 0.5078, 0.003], ["O", "2i", 0.2586, 0.9907, 0.0034], ["O", "2i", 0.433, 0.6613, 0.3453], ["O", "2i", 0.4389, 0.1643, 0.3518]], "relaxed_in": "r²SCAN", "starting_structure": "an ordered model of a disordered alloy, made by putting other elements into a structure from the Materials Project or the Crystallography Open Database and relaxing it with the learned potential PET-OMat"}, "values": {"highest_mode_slope_cm-1_per_GPa": 4.4, "highest_mode_gruneisen_parameter": 1.07, "least_gruneisen_parameter_of_modes_from_50_cm-1": -0.6, "modes": [{"frequency_cm-1": 145, "symmetry": "Ag", "allowed_in": "Raman", "gruneisen_parameter": -0.6, "slope_cm-1_per_GPa": -0.4, "kinetic_energy_and_motion": "Ga 66%, O 18%, Al 16%"}, {"frequency_cm-1": 160, "symmetry": "Ag", "allowed_in": "Raman", "gruneisen_parameter": 0.4, "slope_cm-1_per_GPa": 0.3, "kinetic_energy_and_motion": "Ga 71%, Al 16%"}, {"frequency_cm-1": 188, "symmetry": "Ag", "allowed_in": "Raman", "gruneisen_parameter": 0.4, "slope_cm-1_per_GPa": 0.4, "kinetic_energy_and_motion": "Ga 79%"}, {"frequency_cm-1": 188, "symmetry": "Au", "allowed_in": "infrared", "gruneisen_parameter": 0.0, "slope_cm-1_per_GPa": 0.0, "kinetic_energy_and_motion": "Ga 45%, O 32%, Al 24%"}, {"frequency_cm-1": 221, "symmetry": "Au", "allowed_in": "infrared", "gruneisen_parameter": -0.08, "slope_cm-1_per_GPa": -0.1, "kinetic_energy_and_motion": "Ga 42%, Al 32%, O 25%"}, {"frequency_cm-1": 231, "symmetry": "Au", "allowed_in": "infrared", "gruneisen_parameter": 0.44, "slope_cm-1_per_GPa": 0.5, "kinetic_energy_and_motion": "O 42%, Ga 37%, Al 21%"}, {"frequency_cm-1": 234, "symmetry": "Ag", "allowed_in": "Raman", "gruneisen_parameter": 1.31, "slope_cm-1_per_GPa": 1.5, "kinetic_energy_and_motion": "Al 60%, O 34%"}, {"frequency_cm-1": 237, "symmetry": "Ag", "allowed_in": "Raman", "gruneisen_parameter": 1.54, "slope_cm-1_per_GPa": 1.8, "kinetic_energy_and_motion": "Al 59%, O 36%"}, {"frequency_cm-1": 252, "symmetry": "Ag", "allowed_in": "Raman", "gruneisen_parameter": 0.21, "slope_cm-1_per_GPa": 0.3, "kinetic_energy_and_motion": "O 68%, Al 32%"}, {"frequency_cm-1": 254, "symmetry": "Au", "allowed_in": "infrared", "gruneisen_parameter": -0.54, "slope_cm-1_per_GPa": -0.7, "kinetic_energy_and_motion": "O 94%"}, {"frequency_cm-1": 281, "symmetry": "Ag", "allowed_in": "Raman", "gruneisen_parameter": 0.9, "slope_cm-1_per_GPa": 1.3, "kinetic_energy_and_motion": "Al 68%, O 31%"}, {"frequency_cm-1": 282, "symmetry": "Au", "allowed_in": "infrared", "gruneisen_parameter": 0.89, "slope_cm-1_per_GPa": 1.3, "kinetic_energy_and_motion": "O 55%, Al 43%"}, {"frequency_cm-1": 300, "symmetry": "Ag", "allowed_in": "Raman", "gruneisen_parameter": 1.21, "slope_cm-1_per_GPa": 1.8, "kinetic_energy_and_motion": "Al 74%, O 24%"}, {"frequency_cm-1": 304, "symmetry": "Au", "allowed_in": "infrared", "gruneisen_parameter": 1.08, "slope_cm-1_per_GPa": 1.6, "kinetic_energy_and_motion": "O 47%, Al 43%"}, {"frequency_cm-1": 331, "symmetry": "Au", "allowed_in": "infrared", "gruneisen_parameter": 0.3, "slope_cm-1_per_GPa": 0.5, "kinetic_energy_and_motion": "O 81%"}, {"frequency_cm-1": 332, "symmetry": "Ag", "allowed_in": "Raman", "gruneisen_parameter": 0.83, "slope_cm-1_per_GPa": 1.4, "kinetic_energy_and_motion": "O 55%, Al 42%"}, {"frequency_cm-1": 343, "symmetry": "Ag", "allowed_in": "Raman", "gruneisen_parameter": 0.64, "slope_cm-1_per_GPa": 1.1, "kinetic_energy_and_motion": "O 63%, Al 35%"}, {"frequency_cm-1": 344, "symmetry": "Au", "allowed_in": "infrared", "gruneisen_parameter": 2.03, "slope_cm-1_per_GPa": 3.5, "kinetic_energy_and_motion": "O 82%, Al 16%; stretches Al–O"}, {"frequency_cm-1": 348, "symmetry": "Au", "allowed_in": "infrared", "gruneisen_parameter": 0.82, "slope_cm-1_per_GPa": 1.4, "kinetic_energy_and_motion": "Al 70%, O 28%"}, {"frequency_cm-1": 379, "symmetry": "Au", "allowed_in": "infrared", "gruneisen_parameter": 0.45, "slope_cm-1_per_GPa": 0.8, "kinetic_energy_and_motion": "O 74%, Al 23%"}, {"frequency_cm-1": 380, "symmetry": "Ag", "allowed_in": "Raman", "gruneisen_parameter": 0.67, "slope_cm-1_per_GPa": 1.3, "kinetic_energy_and_motion": "O 90%"}, {"frequency_cm-1": 400, "symmetry": "Ag", "allowed_in": "Raman", "gruneisen_parameter": 1.34, "slope_cm-1_per_GPa": 2.7, "kinetic_energy_and_motion": "O 95%"}, {"frequency_cm-1": 401, "symmetry": "Au", "allowed_in": "infrared", "gruneisen_parameter": 0.94, "slope_cm-1_per_GPa": 1.9, "kinetic_energy_and_motion": "O 47%, Al 43%"}, {"frequency_cm-1": 426, "symmetry": "Ag", "allowed_in": "Raman", "gruneisen_parameter": 1.34, "slope_cm-1_per_GPa": 2.9, "kinetic_energy_and_motion": "O 65%, Al 30%"}, {"frequency_cm-1": 435, "symmetry": "Ag", "allowed_in": "Raman", "gruneisen_parameter": 1.3, "slope_cm-1_per_GPa": 2.9, "kinetic_energy_and_motion": "O 68%, Al 29%"}, {"frequency_cm-1": 436, "symmetry": "Au", "allowed_in": "infrared", "gruneisen_parameter": 1.11, "slope_cm-1_per_GPa": 2.4, "kinetic_energy_and_motion": "Al 63%, O 33%"}, {"frequency_cm-1": 456, "symmetry": "Ag", "allowed_in": "Raman", "gruneisen_parameter": 1.59, "slope_cm-1_per_GPa": 3.6, "kinetic_energy_and_motion": "O 60%, Al 38%"}, {"frequency_cm-1": 470, "symmetry": "Au", "allowed_in": "infrared", "gruneisen_parameter": 1.06, "slope_cm-1_per_GPa": 2.5, "kinetic_energy_and_motion": "Al 46%, O 45%"}, {"frequency_cm-1": 483, "symmetry": "Ag", "allowed_in": "Raman", "gruneisen_parameter": 1.26, "slope_cm-1_per_GPa": 3.1, "kinetic_energy_and_motion": "O 77%, Al 17%"}, {"frequency_cm-1": 496, "symmetry": "Au", "allowed_in": "infrared", "gruneisen_parameter": 1.4, "slope_cm-1_per_GPa": 3.5, "kinetic_energy_and_motion": "O 74%, Al 21%; stretches Al–O"}, {"frequency_cm-1": 507, "symmetry": "Au", "allowed_in": "infrared", "gruneisen_parameter": 1.24, "slope_cm-1_per_GPa": 3.2, "kinetic_energy_and_motion": "O 65%, Al 34%; stretches Al–O"}, {"frequency_cm-1": 516, "symmetry": "Au", "allowed_in": "infrared", "gruneisen_parameter": 1.74, "slope_cm-1_per_GPa": 4.5, "kinetic_energy_and_motion": "O 58%, Al 40%; stretches Al–O"}, {"frequency_cm-1": 523, "symmetry": "Ag", "allowed_in": "Raman", "gruneisen_parameter": 1.32, "slope_cm-1_per_GPa": 3.5, "kinetic_energy_and_motion": "O 76%, Al 20%; stretches Al–O"}, {"frequency_cm-1": 529, "symmetry": "Ag", "allowed_in": "Raman", "gruneisen_parameter": 1.21, "slope_cm-1_per_GPa": 3.2, "kinetic_energy_and_motion": "O 68%, Al 29%; stretches Al–O"}, {"frequency_cm-1": 547, "symmetry": "Au", "allowed_in": "infrared", "gruneisen_parameter": 1.18, "slope_cm-1_per_GPa": 3.2, "kinetic_energy_and_motion": "Al 62%, O 34%; stretches Al–O"}, {"frequency_cm-1": 554, "symmetry": "Au", "allowed_in": "infrared", "gruneisen_parameter": 1.13, "slope_cm-1_per_GPa": 3.1, "kinetic_energy_and_motion": "Al 64%, O 32%"}, {"frequency_cm-1": 556, "symmetry": "Ag", "allowed_in": "Raman", "gruneisen_parameter": 1.29, "slope_cm-1_per_GPa": 3.6, "kinetic_energy_and_motion": "Al 53%, O 45%"}, {"frequency_cm-1": 574, "symmetry": "Ag", "allowed_in": "Raman", "gruneisen_parameter": 0.93, "slope_cm-1_per_GPa": 2.7, "kinetic_energy_and_motion": "Al 56%, O 37%"}, {"frequency_cm-1": 585, "symmetry": "Ag", "allowed_in": "Raman", "gruneisen_parameter": 0.87, "slope_cm-1_per_GPa": 2.6, "kinetic_energy_and_motion": "Al 67%, O 29%"}, {"frequency_cm-1": 589, "symmetry": "Au", "allowed_in": "infrared", "gruneisen_parameter": 1.19, "slope_cm-1_per_GPa": 3.5, "kinetic_energy_and_motion": "O 66%, Al 26%; stretches Al–O"}, {"frequency_cm-1": 622, "symmetry": "Au", "allowed_in": "infrared", "gruneisen_parameter": 1.8, "slope_cm-1_per_GPa": 5.6, "kinetic_energy_and_motion": "O 78%, Al 17%; stretches Al–O and Ga–O"}, {"frequency_cm-1": 624, "symmetry": "Ag", "allowed_in": "Raman", "gruneisen_parameter": 1.14, "slope_cm-1_per_GPa": 3.6, "kinetic_energy_and_motion": "O 83%, Al 16%; stretches Al–O"}, {"frequency_cm-1": 663, "symmetry": "Ag", "allowed_in": "Raman", "gruneisen_parameter": 1.42, "slope_cm-1_per_GPa": 4.7, "kinetic_energy_and_motion": "O 85%; stretches Ga–O and Al–O"}, {"frequency_cm-1": 672, "symmetry": "Ag", "allowed_in": "Raman", "gruneisen_parameter": 1.36, "slope_cm-1_per_GPa": 4.6, "kinetic_energy_and_motion": "O 85%; stretches Ga–O and Al–O"}, {"frequency_cm-1": 682, "symmetry": "Au", "allowed_in": "infrared", "gruneisen_parameter": 1.6, "slope_cm-1_per_GPa": 5.5, "kinetic_energy_and_motion": "O 79%, Al 18%; stretches Al–O"}, {"frequency_cm-1": 694, "symmetry": "Ag", "allowed_in": "Raman", "gruneisen_parameter": 1.31, "slope_cm-1_per_GPa": 4.6, "kinetic_energy_and_motion": "O 88%; stretches Ga–O and Al–O"}, {"frequency_cm-1": 696, "symmetry": "Au", "allowed_in": "infrared", "gruneisen_parameter": 1.22, "slope_cm-1_per_GPa": 4.3, "kinetic_energy_and_motion": "O 84%; stretches Al–O and Ga–O"}, {"frequency_cm-1": 726, "symmetry": "Ag", "allowed_in": "Raman", "gruneisen_parameter": 1.53, "slope_cm-1_per_GPa": 5.6, "kinetic_energy_and_motion": "O 77%, Al 21%; stretches Al–O"}, {"frequency_cm-1": 734, "symmetry": "Au", "allowed_in": "infrared", "gruneisen_parameter": 1.14, "slope_cm-1_per_GPa": 4.2, "kinetic_energy_and_motion": "O 94%; stretches Ga–O and Al–O"}, {"frequency_cm-1": 765, "symmetry": "Ag", "allowed_in": "Raman", "gruneisen_parameter": 1.24, "slope_cm-1_per_GPa": 4.8, "kinetic_energy_and_motion": "O 75%, Al 25%; stretches Al–O"}, {"frequency_cm-1": 766, "symmetry": "Au", "allowed_in": "infrared", "gruneisen_parameter": 1.22, "slope_cm-1_per_GPa": 4.7, "kinetic_energy_and_motion": "O 93%; stretches Al–O and Ga–O"}, {"frequency_cm-1": 770, "symmetry": "Au", "allowed_in": "infrared", "gruneisen_parameter": 1.14, "slope_cm-1_per_GPa": 4.4, "kinetic_energy_and_motion": "O 71%, Al 29%; stretches Al–O"}, {"frequency_cm-1": 772, "symmetry": "Ag", "allowed_in": "Raman", "gruneisen_parameter": 1.09, "slope_cm-1_per_GPa": 4.2, "kinetic_energy_and_motion": "O 64%, Al 35%; stretches Al–O"}, {"frequency_cm-1": 777, "symmetry": "Ag", "allowed_in": "Raman", "gruneisen_parameter": 0.97, "slope_cm-1_per_GPa": 3.8, "kinetic_energy_and_motion": "O 94%; stretches Al–O"}, {"frequency_cm-1": 788, "symmetry": "Au", "allowed_in": "infrared", "gruneisen_parameter": 1.07, "slope_cm-1_per_GPa": 4.3, "kinetic_energy_and_motion": "O 92%; stretches Al–O"}, {"frequency_cm-1": 818, "symmetry": "Au", "allowed_in": "infrared", "gruneisen_parameter": 1.0, "slope_cm-1_per_GPa": 4.1, "kinetic_energy_and_motion": "O 79%, Al 21%; stretches Al–O"}, {"frequency_cm-1": 821, "symmetry": "Ag", "allowed_in": "Raman", "gruneisen_parameter": 1.07, "slope_cm-1_per_GPa": 4.4, "kinetic_energy_and_motion": "O 87%; stretches Al–O"}], "bulk_modulus_GPa": 198, "percent_change_of_axes_for_1_percent_of_volume": {"a": 0.27, "b": 0.32, "c": 0.41}}, "ground_state": {"method": "r²SCAN", "program": "dft", "energy_above_hull_meV_per_atom": 12, "magnetic_order": "none"}, "notes_on_the_results": {"notes": ["A separate calculation of its harmonic spectrum, by frozen waves, found no imaginary mode at its own wavevectors."]}, "run_times": {"this_property": ["r²SCAN relaxation in a fixed cell, 9 runs (20 atoms, 200 k-points): from 15 s (3 steps) to 24 s (4 steps) on 16 vCPUs (AMD EPYC), summing to 3.0 min.", "r²SCAN DFPT Γ-point phonons with their ground state, 3 runs (20 atoms, 48 k-points): 27 to 31 s each on 16 vCPUs (AMD EPYC), summing to 87 s.", "Together these used 72 vCPU-minutes."]}}